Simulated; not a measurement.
{"formula": "NiWO4", "space_group": "P2/c", "property": "relaxed structure and ground state", "method": {"name": "PBEsol", "program": "VASP 6.6.1", "in_general": "The crystal is relaxed with density functional theory in VASP, a plane-wave PAW code, using PBEsol, a GGA functional, with spin. DFT starts from a learned potential's guess (PET-MAD or PET-OMat) where that lies near the starting structure, and from the starting structure too where the guess goes far. A few collinear magnetic orders are tried wherever a moment survives, and the relaxation keeps the starting symmetry unless such an order lowers it. All this is at 0 K, for perfectly ordered crystals, without zero-point energy, spin–orbit coupling, a Hubbard U or long-range dispersion forces. VASP gives the energies, forces and stresses, and our own optimiser moves the atoms and the cell, with the stress corrected for the finite cutoff."}, "values": {"volume_Å3_per_atom": 10.37, "density_g_per_cm3": 8.18, "formation_energy_eV_per_atom": -1.717, "band_gap_eV": 0.94, "least_direct_gap_eV": 1.05, "magnetic_order": "antiferromagnetic", "net_spin_moment_μB_per_formula_unit": 0.0, "largest_atomic_spin_moment_μB": 1.44}, "structure": {"cell": {"a": 4.528, "b": 5.619, "c": 4.892, "beta": 89.88}, "sites": [["Ni", "2e", 0, 0.1532, 0.25], ["W", "2f", 0.5, 0.6777, 0.25], ["O", "4g", 0.2375, 0.12, 0.5925], ["O", "4g", 0.2757, 0.3904, 0.0725]], "relaxed_in": "PBEsol", "starting_structure": "a measured one from the Crystallography Open Database", "before_relaxation": {"space_group": "P2/c", "cell": {"a": 4.599, "b": 5.661, "c": 4.907, "beta": 90.03}, "sites": [["Ni", "2e", 0, 0.1616, 0.25], ["W", "2f", 0.5, 0.6786, 0.25], ["O", "4g", 0.2356, 0.1228, 0.6047], ["O", "4g", 0.2759, 0.3895, 0.0796]]}}, "measured": ["Measured at an unlisted temperature: a = 4.599 Å, b = 5.661 Å, c = 4.907 Å and β = 90.03° (Weitzel, Zeitschrift für Kristallographie 144, 238, 1976; COD 8103678). The relaxed volume is 2.6% smaller. In the measured cell, the relaxed fractional coordinates put every atom within 0.07 Å of its measured place."], "notes_on_the_results": {"notes": ["Relaxed NiWO₄: space group P2/c, 12 atoms in the primitive cell, 10.37 Å³ per atom, 8.18 g/cm³", "Neighbours: Ni has 6 O (2 at 2.00, 2 at 2.02 and 2 at 2.03 Å) [NiO₆ octahedron, angles 81 to 97°]. W has 6 O (2 at 1.82, 2 at 1.91 and 2 at 2.10 Å) [WO₆ octahedron, uneven bonds, angles 76 to 103°]. O1 has 1 W at 1.82 Å and 2 Ni at 2.00 and 2.03 Å. O2 has 2 W at 1.91 and 2.10 Å and 1 Ni at 2.02 Å. The shortest Ni–Ni distance is 2.99 Å, W–W 3.16 Å and Ni–W 3.46 Å.", "Formation energy: −1.717 eV per atom, from ferromagnetic fcc Ni (space group Fm-3m), bcc W (space group Im-3m) and O₂ molecules.", "Magnetism: antiferromagnetic, with no net moment. Spins are parallel out to 2.99 Å, and opposed in all of the Ni–Ni pairs at 4.53 Å and in none at 4.60 Å. The spins form alternating (100) layers, 4.5 Å apart. The moments within atomic spheres, whose radii are about 0.4 of each atom's shortest bond and so grow with it, are Ni ±1.44, O1 ±0.08 μB.", "This is the lowest state found from 13 collinear starts. On the structure relaxed from parallel spins, rougher runs with fewer k-points give the states these energies in meV per Ni, by the share of Ni–Ni pairs that are opposed: this order (none at 2.99 Å, all at 4.53 Å and none at 4.61 Å), −42; none at 2.99 Å, none at 4.53 Å and all at 4.61 Å, −26; half at 2.99 Å, all at 4.53 Å and half at 4.61 Å, −26; none at 2.99 Å, all at 4.53 Å and all at 4.61 Å, −21; all at 2.99 Å, none at 4.53 Å and all at 4.61 Å, −17.2; parallel, 0. With each relaxed and with the full k-points, this state lies 43 meV per Ni below parallel spins. The list leaves out further states, from −21 up.", "Band gap (PBEsol): 0.94 eV, indirect. The least direct gap is 1.05 eV. That is in the zone of the magnetic cell, which is twice as large as the crystal's primitive cell and folds its bands."]}, "run_times": {"this_calculation": ["VASP, PBEsol single point, 10 runs (12 atoms): from 46 s (72 k-points, spin-polarised, light settings) to 4.0 min (192 k-points, spin-polarised) on 16 vCPUs, summing to 15 min.", "VASP, PBEsol single point, 11 runs (24 atoms, spin-polarised): from 85 s (36 k-points, light settings) to 5.8 min (80 k-points) on 32 vCPUs, summing to 36 min.", "The learned potential PET-OMat, finite-difference Hessian to precondition DFT's relaxation, 2 runs: 9 s (24 atoms) and 10 s (12 atoms) on 4 vCPUs.", "VASP, PBEsol relaxation (12 atoms, 72 k-points, spin-polarised, 5 steps): 5.0 min on 16 vCPUs (AMD EPYC).", "VASP, PBEsol relaxation (24 atoms, 40 k-points, spin-polarised, 3 steps): 9.0 min on 32 vCPUs (AMD EPYC).", "VASP, PBEsol single point with band energies (24 atoms, 80 k-points, bands at 217 k-points, spin-polarised): 23 min on 32 vCPUs (AMD EPYC).", "Together these used 42 vCPU-hours."]}}